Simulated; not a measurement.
{"formula": "Tl3YNp2Se6", "space_group": "C2/m", "property": "Mössbauer parameters", "of": {"nucleus": "237Np"}, "method": {"name": "r²SCAN+rVV10", "program": "dft", "known_error": "In our tests its isomer shifts missed 6 measured ones by 6 mm/s on average, of a range of 92."}, "notes": ["The parameters are for atoms at rest. They are calculated with harder PAW data than usual. Velocities are for the γ ray of 59.54 keV. The coupling is eQVzz, for the ground level's tabulated quadrupole moment Q of +3886 mb (Stone, IAEA, INDC(NDS)-0833, 2021).", "The isomer shift is against NpAl₂, from the density at the nucleus by a straight line that is fitted to the measured shifts of 6 sites. So few sites, of which only one is in a metal, make the known error itself unsure. The one of Np(VI) was missed by 16 mm/s when it was left out of the fit. We haven't compared this nucleus's calculated couplings with measured ones.", "Spin–orbit coupling is left out, which can move the gradients at and beside Tl and Np. In our tests it moved some heavy elements' by next to nothing, and Bi's in Bi₂Se₃ by over half.", "The gradients are those of the magnetic state, whose order, uneven filling of the orbitals or slight distortion can give a site a gradient or an asymmetry that the structure's symmetry forbids.", "The remaining notes are on the crystal's structure and ground state.", "A partly filled 5f shell has several states in r²SCAN, and a calculation can end in one that is up to 0.1 eV per atom above the lowest, with another gap and another ranking of the magnetic orders.", "The ground state's moments on neptunium are the spins alone, without the orbital moments that spin–orbit coupling brings. The real moments on neptunium, and their order, may be quite different, or they may vanish.", "r²SCAN puts the filled 5f levels of neptunium too high and the empty ones too low, so the real gap may be much wider than r²SCAN's.", "With spin–orbit coupling a gap in r²SCAN+rVV10 is usually too narrow, so it needn't be nearer the real one than the gap without.", "r²SCAN+rVV10 can choose the wrong magnetic order, or give one to a crystal that really has none."], "caution": "The crystal's structure or ground state is in some doubt; see the notes after the results.", "values": {"sites": {"Np": {"isomer_shift_mm_per_s": 22, "quadrupole_coupling_mm_per_s": null}}}, "structure": {"cell": {"a": 7.323, "b": 12.678, "c": 8.025, "beta": 107.7}, "sites": [["Tl", "2a", 0, 0, 0], ["Tl", "4g", 0, 0.3317, 0], ["Y", "2d", 0, 0.5, 0.5], ["Np", "4h", 0, 0.1664, 0.5], ["Se", "4i", 0.2432, 0, 0.7101], ["Se", "8j", 0.2328, 0.3366, 0.7082]], "relaxed_in": "r²SCAN+rVV10", "starting_structure": "a calculated one from the Alexandria database"}, "ground_state": {"method": "r²SCAN+rVV10", "program": "dft", "energy_above_hull_meV_per_atom": 2, "magnetic_order": "ferromagnetic", "kind_of_order_is_decided_in_this_method": false}, "notes_on_the_results": {"notes": ["At Np the calculation gives a quadrupole coupling eQVzz of +20.97 mm/s, from Vzz = +10.7 at 57° to its shortest bond (to Se) and η = 0.06, with Vzz in 10²¹ V/m².", "No quadrupole coupling is given as a value, since the f shell may be partly filled, and this calculation can't be relied on for which of its orbitals are filled.", "No hyperfine field is given, since at Np it usually comes mostly from the 5f electrons' orbital moment, which needs spin–orbit coupling.", "The remaining notes are on the crystal's structure and ground state.", "The magnetic order is undecided, since the lowest states are too close to rank with confidence.", "The gap depends on the order: in r²SCAN+rVV10 and on the same k-points, another state, with opposed spins and no net moment, has a gap that is 0.39 eV wider."]}, "run_times": {"this_property": ["r²SCAN+rVV10 single point with electric field gradients (12 atoms, 128 k-points, spin-polarised, 800 eV cutoff): 2.4 min on 16 vCPUs (AMD EPYC)."]}}